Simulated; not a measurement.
{"material": "amorphous SiO₂/largely crystalline HfO₂ with an oxide layer of 50% Lu and 50% Nb", "family": "dipole layers between amorphous silica and largely crystalline hafnia", "design": {"dopant": "Nb", "codopant": "Lu", "share": 50}, "added_cations_1e14_per_cm2": {"Lu": 3.63, "Nb": 3.63}, "method": "Learned potentials made this structure. NEP89 quenched the two films, and PET-MAD relaxed them, and then, with every mass set to 25 u, melted the middle of the stack at 5000 K, held it at 3200 K for 4.5 ps, cooled it to 1400 K in 9 ps and then to 100 K, and relaxed it. r²SCAN at 500 eV (PAW, Γ point, dipole correction) then relaxed it for up to 12 steps, towards 0.12 eV/Å. Atoms tagged 0 stayed where the potentials put them, and those tagged 2 moved as one body. The undoped stacks' and crystalline oxides' values were calculated beforehand in the DFT code, with the same PAW files. A threshold shift is the vacuum step of a blank, which is the same stack with a layer of HfO₂, less this stack's.", "check_against_measurements": "This method missed its check: for six elements, differences between mean shifts were 0.32 V off, where 0.25 was allowed and predicting no change gives 0.44. That supports a large change's direction, and not its size. The other quantities are unchecked. No measured shift was compared for Lu. No measured shift was compared for Nb.", "limits": "There is no silicon channel, gate metal or fixed charge, and the layer was put at the interface by hand. The potentials have no explicit long-range electrostatics. PET-MAD's energies favour large dipoles more than r²SCAN's do, so it probably exaggerates differences between layers. The slab's free faces can set its gap. The melt's height is fixed by an assumed volume for each oxide, which the added thickness mostly repeats.", "note": "This is one small glass. Its step scatters from glass to glass by 0.6 to 1.2 V, depending on the layer, so only the mean of many is a prediction. A state's shares are as the DFT code divides it among the atoms, and another division would give other shares.", "zero_of_the_shifts": "The blank only adds HfO₂ to HfO₂, which should shift nothing, yet its vacuum step lies 0.26 ± 0.05 V from that of the stack with no layer, for an unknown cause. So the zero of these shifts is unsure by about that much, and those from the blank were mostly more negative than the measured ones.", "threshold_shift_of_all_cells_V": {"mean": 0.104, "standard_error": 0.074, "cells": 128, "mean_from_the_stack_with_no_layer": 0.369}, "r2SCAN": {"vacuum_step_hafnia_less_silica_eV": -1.286, "slab_gap_eV": 4.005, "highest_filled_state_shares": {"O": 0.94, "Si": 0.0, "Hf": 0.05, "Nb": 0.0, "Lu": 0.01}, "lowest_empty_state_shares": {"O": 0.33, "Si": 0.01, "Hf": 0.03, "Nb": 0.62, "Lu": 0.01}, "threshold_shift_V": -0.568, "largest_force_left_eV_per_angstrom": 0.097, "dopants": {"Lu": {"effective_coordination_number": 4.67, "oxygen_bond_angstrom": 2.184, "share_of_its_oxygens_on_Si": 0.19, "share_of_its_oxygens_on_Hf": 0.5}, "Nb": {"effective_coordination_number": 4.32, "oxygen_bond_angstrom": 1.91, "share_of_its_oxygens_on_Si": 0.19, "share_of_its_oxygens_on_Hf": 0.31}}, "Si_O_Si_bridges": 45, "oxygens_on_one_Si": 6, "O_O_bonds": 0}, "structure_from_the_learned_potentials": {"cell_angstrom": [10.5, 10.5, 29.0], "elements": "O O O O O O O O O O Si O O Si O Si O Si Si Si O O Si O Si Si O O O O O O O O O Si Si Si Si O O O O Si Si Si Si O O O O O O Si O Si Si Si O Si Si O O O Si O O O O O O O Hf O O Hf O O O Hf Hf O Hf O Hf Hf Hf Hf O Hf O O Hf O O O Hf Hf Hf O O O O O O O O O O O O Hf Hf O Hf Hf O O O Hf O O Hf O O O O O Hf O O O O O O Hf O O Hf O O O O Hf Nb O O Nb O Lu O O O O O Lu Nb O O O Lu O O O O O Lu Nb", "tags": "000000101001100110010111001110000001011111110011010100101011101010111111111211222211112211212122112222211112221211221211111121212122122122112222111111111111111111111111", "positions_angstrom": [[5.554, 1.892, 6.002], [6.562, 4.452, 5.494], [10.26, 9.547, 7.439], [0.335, 1.472, 8.558], [4.855, 10.169, 7.366], [3.696, 0.195, 5.026], [9.442, 4.432, 11.512], [0.95, 10.071, 5.113], [1.604, 8.911, 12.32], [6.982, 8.707, 7.467], [5.445, 3.518, 6.296], [3.585, 4.655, 14.518], [5.087, 10.083, 12.479], [2.313, 3.588, 5.93], [0.058, 5.784, 7.705], [3.386, 7.369, 9.328], [2.604, 5.666, 12.303], [0.138, 5.9, 6.09], [1.889, 1.726, 8.162], [3.848, 5.744, 13.36], [4.656, 7.613, 8.272], [1.849, 7.232, 8.78], [0.093, 8.528, 12.879], [7.893, 3.675, 9.537], [2.177, 0.62, 5.486], [10.296, 10.442, 8.768], [7.275, 10.41, 11.585], [2.653, 0.604, 11.487], [9.135, 1.783, 11.21], [8.821, 9.131, 5.409], [3.919, 3.954, 5.838], [5.776, 3.847, 7.886], [0.394, 7.495, 5.741], [2.238, 0.575, 7.094], [6.264, 9.827, 5.226], [5.954, 9.458, 11.257], [7.304, 8.705, 5.854], [3.494, 1.853, 10.775], [0.637, 6.175, 9.131], [10.201, 6.999, 12.486], [8.932, 10.3, 9.601], [6.304, 5.664, 9.89], [3.267, 8.677, 10.333], [2.674, 4.932, 10.865], [7.601, 5.665, 5.936], [6.919, 4.729, 8.69], [8.828, 0.185, 11.183], [5.884, 7.865, 11.452], [7.612, 5.646, 7.559], [3.687, 5.927, 10.022], [9.173, 5.46, 5.49], [10.288, 0.644, 15.664], [2.057, 3.175, 7.477], [10.387, 9.056, 5.897], [0.937, 9.834, 9.822], [5.102, 0.3, 5.882], [6.264, 6.285, 11.399], [5.566, 8.991, 8.232], [1.3, 4.974, 10.006], [2.095, 9.669, 10.934], [8.392, 3.258, 11.066], [7.103, 7.134, 5.399], [5.242, 5.591, 12.468], [1.957, 2.213, 5.063], [9.342, 6.06, 11.48], [1.336, 4.87, 5.58], [5.77, 9.654, 9.677], [7.803, 6.326, 11.881], [5.046, 1.728, 11.078], [9.837, 6.623, 10.012], [3.047, 1.618, 9.246], [9.67, 9.702, 12.172], [6.85, 0.485, 19.787], [5.035, 1.549, 20.138], [6.806, 4.139, 18.216], [1.314, 7.256, 22.442], [9.824, 7.04, 18.153], [1.239, 1.737, 20.371], [8.313, 5.89, 23.918], [10.064, 4.59, 23.547], [4.816, 2.006, 22.445], [4.816, 5.887, 23.914], [1.16, 2.949, 18.49], [8.577, 9.731, 19.76], [3.151, 5.059, 20.048], [8.493, 3.087, 18.532], [6.562, 9.839, 23.544], [6.566, 4.594, 23.545], [1.483, 3.301, 16.484], [8.063, 8.141, 18.475], [6.562, 8.367, 22.152], [4.769, 2.132, 13.906], [1.313, 2.005, 22.446], [1.213, 4.372, 20.048], [1.312, 8.696, 23.967], [8.312, 0.637, 23.921], [4.863, 9.812, 17.202], [10.326, 0.229, 19.944], [10.062, 9.841, 23.545], [3.065, 3.116, 22.16], [10.064, 3.117, 22.159], [8.311, 8.696, 23.964], [4.817, 3.447, 23.971], [8.35, 7.042, 20.312], [1.341, 7.024, 20.328], [10.154, 4.336, 18.136], [8.505, 4.526, 20.03], [4.81, 0.637, 23.917], [10.064, 8.366, 22.155], [3.064, 8.368, 22.155], [5.48, 9.566, 15.404], [8.313, 7.255, 22.439], [2.878, 8.002, 19.188], [8.742, 8.836, 16.642], [4.813, 7.255, 22.44], [3.065, 4.59, 23.547], [1.518, 9.688, 19.827], [1.314, 5.886, 23.915], [4.521, 1.36, 17.132], [6.733, 5.541, 19.774], [5.038, 4.376, 19.976], [9.115, 5.971, 15.657], [10.182, 5.777, 19.765], [2.723, 0.12, 15.188], [8.315, 3.448, 23.971], [0.037, 3.862, 14.169], [10.061, 5.838, 21.959], [8.277, 1.822, 20.324], [8.314, 2.004, 22.446], [10.04, 1.587, 18.447], [1.313, 3.444, 23.974], [3.056, 0.589, 21.96], [3.137, 2.952, 19.098], [3.064, 5.84, 21.96], [10.059, 0.588, 21.961], [3.041, 0.826, 19.779], [4.813, 8.695, 23.968], [6.561, 0.589, 21.96], [5.142, 2.979, 18.303], [4.344, 7.042, 20.265], [1.311, 0.636, 23.919], [6.565, 5.839, 21.957], [6.566, 3.118, 22.157], [3.062, 9.842, 23.545], [6.097, 1.61, 12.829], [3.807, 7.136, 14.225], [4.309, 4.109, 16.916], [10.121, 7.447, 16.143], [1.093, 6.107, 16.037], [3.472, 2.727, 15.54], [3.046, 3.385, 11.131], [7.331, 1.085, 14.136], [1.984, 0.945, 17.886], [3.671, 8.155, 17.208], [0.086, 8.517, 14.495], [8.232, 0.872, 15.995], [10.278, 4.288, 15.798], [7.064, 1.585, 18.044], [8.872, 2.97, 16.375], [2.78, 6.033, 18.391], [3.976, 9.248, 14.063], [4.035, 9.715, 19.235], [6.639, 6.829, 18.314], [7.126, 3.091, 12.083], [1.042, 8.787, 17.05], [6.506, 9.572, 18.318], [3.271, 6.068, 16.31], [1.295, 10.474, 16.391]]}, "structure_after_r2SCAN": {"cell_angstrom": [10.5, 10.5, 29.0], "elements": "O O O O O O O O O O Si O O Si O Si O Si Si Si O O Si O Si Si O O O O O O O O O Si Si Si Si O O O O Si Si Si Si O O O O O O Si O Si Si Si O Si Si O O O Si O O O O O O O Hf O O Hf O O O Hf Hf O Hf O Hf Hf Hf Hf O Hf O O Hf O O O Hf Hf Hf O O O O O O O O O O O O Hf Hf O Hf Hf O O O Hf O O Hf O O O O O Hf O O O O O O Hf O O Hf O O O O Hf Nb O O Nb O Lu O O O O O Lu Nb O O O Lu O O O O O Lu Nb", "tags": "000000101001100110010111001110000001011111110011010100101011101010111111111211222211112211212122112222211112221211221211111121212122122122112222111111111111111111111111", "positions_angstrom": [[5.554, 1.892, 6.002], [6.562, 4.452, 5.494], [10.26, 9.547, 7.439], [0.335, 1.472, 8.558], [4.855, 10.169, 7.366], [3.696, 0.195, 5.026], [9.464, 4.501, 11.466], [0.95, 10.071, 5.113], [1.657, 8.952, 12.271], [6.982, 8.707, 7.467], [5.445, 3.518, 6.296], [3.528, 4.76, 14.373], [5.101, 10.164, 12.395], [2.313, 3.588, 5.93], [0.058, 5.784, 7.705], [3.384, 7.362, 9.298], [2.572, 5.742, 12.173], [0.138, 5.9, 6.09], [1.889, 1.726, 8.162], [3.812, 5.844, 13.228], [4.656, 7.613, 8.272], [1.846, 7.255, 8.76], [0.14, 8.623, 12.833], [7.915, 3.692, 9.508], [2.177, 0.62, 5.486], [10.296, 10.442, 8.768], [7.31, 10.466, 11.575], [2.708, 0.62, 11.449], [9.157, 1.849, 11.188], [8.821, 9.131, 5.409], [3.919, 3.954, 5.838], [5.776, 3.847, 7.886], [0.394, 7.495, 5.741], [2.238, 0.575, 7.094], [6.264, 9.827, 5.226], [6.004, 9.508, 11.228], [7.304, 8.705, 5.854], [3.532, 1.879, 10.729], [0.639, 6.2, 9.117], [10.204, 7.096, 12.492], [8.935, 10.327, 9.596], [6.33, 5.692, 9.877], [3.296, 8.677, 10.3], [2.664, 4.93, 10.783], [7.601, 5.665, 5.936], [6.919, 4.729, 8.69], [8.853, 0.258, 11.166], [5.939, 7.919, 11.421], [7.612, 5.646, 7.559], [3.688, 5.894, 9.926], [9.173, 5.46, 5.49], [10.272, 0.835, 15.5], [2.057, 3.175, 7.477], [10.387, 9.056, 5.897], [0.962, 9.84, 9.793], [5.102, 0.3, 5.882], [6.297, 6.335, 11.373], [5.566, 8.991, 8.232], [1.289, 4.96, 9.937], [2.139, 9.693, 10.878], [8.417, 3.322, 11.043], [7.103, 7.134, 5.399], [5.224, 5.659, 12.393], [1.957, 2.213, 5.063], [9.369, 6.128, 11.481], [1.336, 4.87, 5.58], [5.812, 9.691, 9.65], [7.826, 6.371, 11.881], [5.096, 1.791, 10.97], [9.878, 6.695, 10.02], [3.069, 1.616, 9.215], [9.724, 9.795, 12.136], [6.819, 0.728, 19.58], [4.997, 1.774, 19.938], [6.769, 4.387, 18.029], [1.278, 7.504, 22.228], [9.76, 7.232, 17.978], [1.202, 1.964, 20.155], [8.278, 6.139, 23.704], [10.028, 4.839, 23.333], [4.78, 2.255, 22.231], [4.78, 6.136, 23.7], [1.118, 3.164, 18.293], [8.538, 9.982, 19.561], [3.108, 5.288, 19.852], [8.451, 3.342, 18.347], [6.526, 10.088, 23.33], [6.531, 4.843, 23.331], [1.438, 3.5, 16.293], [8.019, 8.387, 18.29], [6.527, 8.615, 21.938], [4.726, 2.243, 13.766], [1.277, 2.253, 22.232], [1.174, 4.591, 19.868], [1.277, 8.944, 23.753], [8.276, 0.886, 23.707], [4.819, 10.006, 17.001], [10.302, 0.456, 19.747], [10.026, 10.09, 23.331], [3.029, 3.365, 21.946], [10.028, 3.365, 21.945], [8.275, 8.945, 23.75], [4.782, 3.696, 23.757], [8.292, 7.291, 20.108], [1.304, 7.25, 20.118], [10.123, 4.557, 17.948], [8.461, 4.775, 19.842], [4.775, 0.886, 23.703], [10.028, 8.615, 21.941], [3.028, 8.616, 21.941], [5.408, 9.692, 15.212], [8.278, 7.503, 22.226], [2.813, 8.23, 18.955], [8.734, 9.05, 16.468], [4.777, 7.504, 22.226], [3.029, 4.839, 23.333], [1.486, 9.917, 19.651], [1.279, 6.135, 23.701], [4.478, 1.548, 16.986], [6.681, 5.794, 19.565], [4.998, 4.606, 19.778], [9.082, 6.179, 15.47], [10.154, 5.984, 19.578], [2.698, 0.301, 15.044], [8.279, 3.696, 23.757], [0.009, 4.066, 13.972], [10.025, 6.087, 21.745], [8.227, 2.074, 20.12], [8.278, 2.253, 22.232], [9.982, 1.803, 18.246], [1.278, 3.693, 23.76], [3.021, 0.838, 21.746], [3.096, 3.17, 18.898], [3.028, 6.088, 21.746], [10.024, 0.837, 21.747], [3.013, 1.048, 19.559], [4.778, 8.944, 23.754], [6.525, 0.838, 21.746], [5.115, 3.206, 18.126], [4.294, 7.272, 20.044], [1.275, 0.885, 23.705], [6.53, 6.088, 21.743], [6.531, 3.366, 21.943], [3.027, 10.091, 23.331], [6.09, 1.696, 12.751], [3.755, 7.246, 14.066], [4.27, 4.289, 16.738], [10.102, 7.614, 16.026], [1.052, 6.277, 15.891], [3.418, 2.85, 15.4], [3.045, 3.396, 11.093], [7.308, 1.202, 14.072], [1.918, 1.148, 17.678], [3.628, 8.347, 16.992], [0.186, 8.72, 14.44], [8.238, 1.05, 15.92], [10.237, 4.485, 15.599], [7.022, 1.843, 17.857], [8.839, 3.185, 16.189], [2.72, 6.238, 18.191], [3.876, 9.367, 13.906], [3.99, 9.925, 19.018], [6.595, 7.084, 18.105], [7.142, 3.178, 12.047], [1.019, 8.951, 16.994], [6.487, 9.83, 18.086], [3.234, 6.222, 16.131], [1.25, 10.609, 16.221]]}, "run_times": ["melt and quench of 2 cells with the learned potential PET-MAD, 64 runs (168 atoms): 2,389 to 7,216 s each on 4 vCPUs (AMD EPYC, Intel Xeon).", "r²SCAN relaxation, 128 runs (168 atoms): 129 to 948 s each on 16 vCPUs (AMD EPYC, Intel Xeon).", "HSE06 single point, 4 runs (168 atoms): 418 to 875 s each on 16 vCPUs (AMD EPYC, Intel Xeon)."]}